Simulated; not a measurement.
{"formula": "Y8Ru", "space_group": "P-62m", "property": "orbital make-up of the electronic states", "method": {"name": "r²SCAN, with Löwdin's projections of the states", "program": "our DFT code", "known_error": "In our tests on 61 crystals, our DFT code and VASP agreed within 0.05 eV on a centre and 1 point on a share nine times in ten, but another choice of orbitals often changes a share by 10 to 60% of itself, and typically moves a centre by 0.1 eV, or by 0.3 for an early metal's d and 0.7 for a metal's p."}, "notes": ["Our DFT code projects the states on free atoms' orbitals, made orthogonal by Löwdin's method, and our own script averages over energy, so counts and shares are approximate.", "A shell's centre is the mean energy of the middle 80% of its filled states, over all its element's atoms, and its marks are the means around their 10% and 90% points. Its count includes its share of the bonds, so a formally empty shell has one too.", "Energies are from the Fermi level, and states are counted down to −12 eV, or −17 for Y 4d. A shell may have gaps between its marks, so its centre is a mean and needn't be a level. Weight in a distant band can pull a mark far out, and the centre too.", "Densities of states are of both spins, and are converged to about 5%, except beside narrow peaks and in dips. Those at the Fermi level are averaged over about 0.1 eV, so beside a steep edge they take in its tail.", "The rest of the states lies in shells that aren't named, such as most elements' outer s, or in no orbital, as between the atoms. Most metals' empty p shells aren't projected on, so their neighbours' counts and shares take in part of that weight.", "The d shell of Y is wide enough to take in part of the neighbours' states, so its weight in the filled states and at the Fermi level can be too high."], "caution": "The crystal's structure or ground state is in some doubt; see the notes after the results.", "structure": {"cell": {"a": 9.157, "c": 3.735}, "sites": [["Y", "2c", "1/3", "2/3", 0], ["Y", "3f", 0.2363, 0, 0], ["Y", "3g", 0.6168, 0, 0.5], ["Ru", "1b", 0, 0, 0.5]], "relaxed_in": "r²SCAN", "starting_structure": "a calculated one from the Open Quantum Materials Database"}, "values": {"filled_shells": {"Y 4d": {"electrons_per_atom": 2.0, "centre_eV": -1.11, "lower_mark_eV": -2.3, "upper_mark_eV": -0.3}, "Ru 4d": {"electrons_per_atom": 7.6, "centre_eV": -1.86, "lower_mark_eV": -2.5, "upper_mark_eV": -0.9}}, "states_at_the_fermi_level_per_eV_per_atom": 0.86, "mean_states_per_eV_per_atom_in_ranges_from_the_fermi_level": {"−1.5 to 0 eV": 1.12, "−0.3 to 0 eV": 0.83, "0 to 0.3 eV": 1.21, "0 to 1.5 eV": 1.17}, "shares_at_the_fermi_level_percent": {"Y 4d": 83, "Ru 4d": 5, "the rest": 13}, "states_at_the_fermi_level_per_eV_per_atom_of_its_element": {"Y 4d": 0.8, "Ru 4d": 0.35}}, "ground_state": {"method": "r²SCAN", "program": "our DFT code", "energy_above_hull_meV_per_atom": 72, "magnetic_order": "antiferromagnetic"}, "notes_on_the_results": {"notes": ["Within 1.5 eV of the Fermi level the density of states, per eV and atom and averaged over about 0.1 eV, is highest (1.56) at +0.75 eV. Within 1.5 eV of the Fermi level it is lowest (0.77) at −0.10 eV.", "The remaining notes are on the crystal's structure and ground state.", "DFT often gives a metal weak moments that the real one lacks, so this one's may not be real.", "In its magnetic order, a distortion strains the crystal by up to 0.4% and shifts atoms by up to 0.07 Å, which is averaged out in the structure that is given."]}, "run_times": {"this_property": ["Our DFT code, r²SCAN single point with density of states (18 atoms, 120 k-points, 630-point k-mesh for the density of states, spin-polarised): 12 min on 16 vCPUs (AMD EPYC)."]}}